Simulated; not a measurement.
{"series": "On GaF₃(01-12) at its sixfold site, one Ga atom takes 2 of an anionic ligand in exchange for the surface's halide", "what_changes": "the ligand", "about": "These values are gathered from the members' own records, and the series may have further members that aren't given here. A pair of members is compared in the methods that have both. The methods disagree on it if two put it in opposite orders, each by more than any stated margin, and it's otherwise too close to tell if one is within that margin. Signs are counted likewise. A percentage is null where the mean size is within the margin. Agreement between methods doesn't show that they're right.", "quantities": [{"quantity": "the energy to take up the last ligand from its acid, in eV", "methods_and_checks": ["A model of a step in thermal atomic layer etching. Materials and reagents are varied systematically, so this pair needn't be a known or workable etch. Each value is the energy of its equation's right side less the left, so a large positive one is a very unfavourable step. What isn't in square brackets is a gas. Each gas is the one written molecule, though some would condense or form dimers, as those of Al and Ga do strongly. Plane-wave PAW DFT, with no zero-point terms. Learned potentials proposed the structures, r²SCAN+rVV10 converged them, and any other method is a single point on those. RPBE has no dispersion term, so can put a state that dispersion binds, as it does a large adsorbed molecule, far too high. This sort missed our check against the temperatures at which chlorosilanes and TiCl₄ begin to etch fluoride powders, which tests only an order. Over 17 cases, the energy of an atom's whole removal from one flat face in r²SCAN+rVV10 put 28 of 38 like pairs (74%) in the measured order, where the mark was 75% and chance gives 50%. Those cases rest on seven slabs, and no other ligand or sort of surface was tested. With two or more ligands on the atom, one search alone can miss a far lower form. "], "members": [{"member": "Br", "note": "[Ga with 1 Br] + HBr → [Ga with 2 Br] + HF. By a learned potential, the surface with 2 Br on its Ga atom and 2 F fewer is metastable by about 0.5 eV.", "r²SCAN+rVV10": -0.01, "HSE06-D3(BJ)": -0.09, "rev-vdW-DF2": -0.04, "RPBE": 0.38, "ωB97M-V": 0.02}, {"member": "CH₃", "note": "[Ga with 1 CH₃] + CH₄ → [Ga with 2 CH₃] + HF. By a learned potential, the surface with 2 CH₃ on its Ga atom and 2 F fewer is metastable by about 2.2 eV.", "r²SCAN+rVV10": 1.91, "HSE06-D3(BJ)": 1.64, "rev-vdW-DF2": 1.61, "RPBE": 1.52, "ωB97M-V": 1.82}, {"member": "Cl", "note": "[Ga with 1 Cl] + HCl → [Ga with 2 Cl] + HF. By a learned potential, the surface with 2 Cl on its Ga atom and 2 F fewer is metastable by about 0.5 eV.", "r²SCAN+rVV10": 0.17, "HSE06-D3(BJ)": 0.13, "rev-vdW-DF2": 0.14, "RPBE": 0.5, "ωB97M-V": 0.19}, {"member": "C₂H₅", "note": "[Ga with 1 C₂H₅] + C₂H₆ → [Ga with 2 C₂H₅] + HF. With 2 C₂H₅, a ligand is mainly bonded to a neighbouring Ga atom. By a learned potential, the surface with 2 C₂H₅ on its Ga atom and 2 F fewer is metastable by about 1.3 eV.", "r²SCAN+rVV10": 2.1, "HSE06-D3(BJ)": 1.79, "rev-vdW-DF2": 1.72, "ωB97M-V": 1.98}, {"member": "HCOO", "note": "[Ga with 1 HCOO] + HCOOH → [Ga with 2 HCOO] + HF. By a learned potential, the surface with 2 HCOO on its Ga atom and 2 F fewer is metastable by about 0.7 eV.", "r²SCAN+rVV10": -0.45, "HSE06-D3(BJ)": -0.33, "rev-vdW-DF2": -0.32, "RPBE": 0.26, "ωB97M-V": -0.45}, {"member": "Me₂amd", "note": "[Ga with 1 Me₂amd] + H(Me₂amd) → [Ga with 2 Me₂amd] + HF. Me₂amd is N,N'-dimethylacetamidinate. By a learned potential, the surface with 2 Me₂amd on its Ga atom and 2 F fewer is metastable by about 1.7 eV.", "r²SCAN+rVV10": 0.4, "HSE06-D3(BJ)": 0.51, "rev-vdW-DF2": 0.42, "RPBE": 1.83, "ωB97M-V": 0.3}, {"member": "NMe₂", "note": "[Ga with 1 NMe₂] + HNMe₂ → [Ga with 2 NMe₂] + HF. With 2 NMe₂, the Ga atom has moved 3.2 Å from its site, and is already partly removed. NMe₂ is dimethylamide. By a learned potential, the surface with 2 NMe₂ on its Ga atom and 2 F fewer is metastable by about 1.8 eV.", "r²SCAN+rVV10": 0.33, "HSE06-D3(BJ)": 0.1, "rev-vdW-DF2": -0.01, "RPBE": 0.21, "ωB97M-V": 0.2}, {"member": "OCH₃", "note": "[Ga with 1 OCH₃] + CH₃OH → [Ga with 2 OCH₃] + HF. By a learned potential, the surface with 1 OCH₃ on its Ga atom and 1 F fewer is metastable by about 0.9 eV.", "r²SCAN+rVV10": -0.03, "HSE06-D3(BJ)": -0.03, "rev-vdW-DF2": -0.06, "RPBE": 0.37, "ωB97M-V": -0.09}, {"member": "acac", "note": "[Ga with 1 acac] + Hacac → [Ga with 2 acac] + HF. acac is acetylacetonate. By a learned potential, the surface with 2 acac on its Ga atom and 2 F fewer is metastable by about 0.6 eV.", "r²SCAN+rVV10": -0.46, "HSE06-D3(BJ)": -0.24, "rev-vdW-DF2": -0.18, "RPBE": 1.35, "ωB97M-V": -0.57}, {"member": "hfac", "note": "[Ga with 1 hfac] + Hhfac → [Ga with 2 hfac] + HF. hfac is hexafluoroacetylacetonate. By a learned potential, the surface with 2 hfac on its Ga atom and 2 F fewer is metastable by about 1.0 eV.", "r²SCAN+rVV10": 0.02, "HSE06-D3(BJ)": 0.42, "rev-vdW-DF2": 0.31, "RPBE": 1.81, "ωB97M-V": 0.05}]}, {"quantity": "the energy for the atom to leave with its ligands, in eV", "methods_and_checks": ["A model of a step in thermal atomic layer etching. Materials and reagents are varied systematically, so this pair needn't be a known or workable etch. Each value is the energy of its equation's right side less the left, so a large positive one is a very unfavourable step. What isn't in square brackets is a gas. Each gas is the one written molecule, though some would condense or form dimers, as those of Al and Ga do strongly. Plane-wave PAW DFT, with no zero-point terms. Learned potentials proposed the structures, r²SCAN+rVV10 converged them, and any other method is a single point on those. RPBE has no dispersion term, so can put a state that dispersion binds, as it does a large adsorbed molecule, far too high. This sort missed our check against the temperatures at which chlorosilanes and TiCl₄ begin to etch fluoride powders, which tests only an order. Over 17 cases, the energy of an atom's whole removal from one flat face in r²SCAN+rVV10 put 28 of 38 like pairs (74%) in the measured order, where the mark was 75% and chance gives 50%. Those cases rest on seven slabs, and no other ligand or sort of surface was tested. With two or more ligands on the atom, one search alone can miss a far lower form. "], "members": [{"member": "Br", "note": "[Ga with 2 Br] → [vacancy] + GaFBr₂. By a learned potential, the surface with 2 Br on its Ga atom and 2 F fewer is metastable by about 0.5 eV. In r²SCAN+rVV10 the vacancy can heal by 1.0 eV.", "r²SCAN+rVV10": 3.92, "HSE06-D3(BJ)": 3.42, "rev-vdW-DF2": 2.97, "RPBE": 0.84, "ωB97M-V": 3.64}, {"member": "CH₃", "note": "[Ga with 2 CH₃] → [vacancy] + GaF(CH₃)₂. By a learned potential, the surface with 2 CH₃ on its Ga atom and 2 F fewer is metastable by about 2.2 eV. In r²SCAN+rVV10 the vacancy can heal by 1.0 eV.", "r²SCAN+rVV10": 3.5, "HSE06-D3(BJ)": 3.15, "rev-vdW-DF2": 2.82, "RPBE": 1.26, "ωB97M-V": 3.27}, {"member": "Cl", "note": "[Ga with 2 Cl] → [vacancy] + GaFCl₂. By a learned potential, the surface with 2 Cl on its Ga atom and 2 F fewer is metastable by about 0.5 eV. In r²SCAN+rVV10 the vacancy can heal by 1.0 eV.", "r²SCAN+rVV10": 3.91, "HSE06-D3(BJ)": 3.37, "rev-vdW-DF2": 2.95, "RPBE": 0.92, "ωB97M-V": 3.64}, {"member": "C₂H₅", "note": "[Ga with 2 C₂H₅] → [vacancy] + GaF(C₂H₅)₂. With 2 C₂H₅, a ligand is mainly bonded to a neighbouring Ga atom. By a learned potential, the surface with 2 C₂H₅ on its Ga atom and 2 F fewer is metastable by about 1.3 eV. In r²SCAN+rVV10 the vacancy can heal by 1.0 eV.", "r²SCAN+rVV10": 3.55, "HSE06-D3(BJ)": 3.17, "rev-vdW-DF2": 2.9, "ωB97M-V": 3.33}, {"member": "HCOO", "note": "[Ga with 2 HCOO] → [vacancy] + GaF(HCOO)₂. By a learned potential, the surface with 2 HCOO on its Ga atom and 2 F fewer is metastable by about 0.7 eV. In r²SCAN+rVV10 the vacancy can heal by 1.0 eV.", "r²SCAN+rVV10": 5.65, "HSE06-D3(BJ)": 4.96, "rev-vdW-DF2": 4.43, "RPBE": 2.03, "ωB97M-V": 5.43}, {"member": "Me₂amd", "note": "[Ga with 2 Me₂amd] → [vacancy] + GaF(Me₂amd)₂. By a learned potential, the surface with 2 Me₂amd on its Ga atom and 2 F fewer is metastable by about 1.7 eV. In r²SCAN+rVV10 the vacancy can heal by 1.0 eV.", "r²SCAN+rVV10": 5.36, "HSE06-D3(BJ)": 4.54, "rev-vdW-DF2": 4.22, "RPBE": 0.49, "ωB97M-V": 5.25}, {"member": "NMe₂", "note": "[Ga with 2 NMe₂] → [vacancy] + GaF(NMe₂)₂. With 2 NMe₂, the Ga atom has moved 3.2 Å from its site, and is already partly removed. By a learned potential, the surface with 2 NMe₂ on its Ga atom and 2 F fewer is metastable by about 1.8 eV. In r²SCAN+rVV10 the vacancy can heal by 1.0 eV.", "r²SCAN+rVV10": 4.91, "HSE06-D3(BJ)": 4.44, "rev-vdW-DF2": 4.17, "RPBE": 1.89, "ωB97M-V": 4.76}, {"member": "OCH₃", "note": "[Ga with 2 OCH₃] → [vacancy] + GaF(OCH₃)₂. In r²SCAN+rVV10 the vacancy can heal by 1.0 eV.", "r²SCAN+rVV10": 5.39, "HSE06-D3(BJ)": 4.83, "rev-vdW-DF2": 4.37, "RPBE": 2.19, "ωB97M-V": 5.22}, {"member": "acac", "note": "[Ga with 2 acac] → [vacancy] + GaF(acac)₂. By a learned potential, the surface with 2 acac on its Ga atom and 2 F fewer is metastable by about 0.6 eV. In r²SCAN+rVV10 the vacancy can heal by 1.0 eV.", "r²SCAN+rVV10": 5.24, "HSE06-D3(BJ)": 4.45, "rev-vdW-DF2": 3.98, "RPBE": 0.43, "ωB97M-V": 5.1}, {"member": "hfac", "note": "[Ga with 2 hfac] → [vacancy] + GaF(hfac)₂. By a learned potential, the surface with 2 hfac on its Ga atom and 2 F fewer is metastable by about 1.0 eV. In r²SCAN+rVV10 the vacancy can heal by 1.0 eV.", "r²SCAN+rVV10": 4.65, "HSE06-D3(BJ)": 3.4, "rev-vdW-DF2": 3.14, "RPBE": -0.84, "ωB97M-V": 4.31}]}, {"quantity": "the energy of the whole removal from this site, in eV", "methods_and_checks": ["A model of a step in thermal atomic layer etching. Materials and reagents are varied systematically, so this pair needn't be a known or workable etch. Each value is the energy of its equation's right side less the left, so a large positive one is a very unfavourable step. What isn't in square brackets is a gas. Each gas is the one written molecule, though some would condense or form dimers, as those of Al and Ga do strongly. Plane-wave PAW DFT, with no zero-point terms. Learned potentials proposed the structures, r²SCAN+rVV10 converged them, and any other method is a single point on those. RPBE has no dispersion term, so can put a state that dispersion binds, as it does a large adsorbed molecule, far too high. This sort missed our check against the temperatures at which chlorosilanes and TiCl₄ begin to etch fluoride powders, which tests only an order. Over 17 cases, the energy of an atom's whole removal from one flat face in r²SCAN+rVV10 put 28 of 38 like pairs (74%) in the measured order, where the mark was 75% and chance gives 50%. Those cases rest on seven slabs, and no other ligand or sort of surface was tested. With two or more ligands on the atom, one search alone can miss a far lower form. "], "members": [{"member": "Br", "note": "[surface] + 2 HBr → [vacancy] + GaFBr₂ + 2 HF. In r²SCAN+rVV10 the vacancy can heal by 1.0 eV.", "r²SCAN+rVV10": 3.58, "HSE06-D3(BJ)": 2.88, "rev-vdW-DF2": 2.57, "RPBE": 1.01, "ωB97M-V": 3.29}, {"member": "CH₃", "note": "[surface] + 2 CH₄ → [vacancy] + GaF(CH₃)₂ + 2 HF. In r²SCAN+rVV10 the vacancy can heal by 1.0 eV.", "r²SCAN+rVV10": 6.29, "HSE06-D3(BJ)": 5.52, "rev-vdW-DF2": 5.1, "RPBE": 3.57, "ωB97M-V": 5.87}, {"member": "Cl", "note": "[surface] + 2 HCl → [vacancy] + GaFCl₂ + 2 HF. In r²SCAN+rVV10 the vacancy can heal by 1.0 eV.", "r²SCAN+rVV10": 3.87, "HSE06-D3(BJ)": 3.19, "rev-vdW-DF2": 2.85, "RPBE": 1.3, "ωB97M-V": 3.57}, {"member": "C₂H₅", "note": "[surface] + 2 C₂H₆ → [vacancy] + GaF(C₂H₅)₂ + 2 HF. In r²SCAN+rVV10 the vacancy can heal by 1.0 eV.", "r²SCAN+rVV10": 6.42, "HSE06-D3(BJ)": 5.66, "rev-vdW-DF2": 5.21, "RPBE": 3.75, "ωB97M-V": 6.01}, {"member": "HCOO", "note": "[surface] + 2 HCOOH → [vacancy] + GaF(HCOO)₂ + 2 HF. In r²SCAN+rVV10 the vacancy can heal by 1.0 eV.", "r²SCAN+rVV10": 4.05, "HSE06-D3(BJ)": 3.57, "rev-vdW-DF2": 3.16, "RPBE": 1.84, "ωB97M-V": 3.83}, {"member": "Me₂amd", "note": "[surface] + 2 H(Me₂amd) → [vacancy] + GaF(Me₂amd)₂ + 2 HF. In r²SCAN+rVV10 the vacancy can heal by 1.0 eV.", "r²SCAN+rVV10": 4.19, "HSE06-D3(BJ)": 3.56, "rev-vdW-DF2": 3.22, "RPBE": 2.03, "ωB97M-V": 3.94}, {"member": "NMe₂", "note": "[surface] + 2 HNMe₂ → [vacancy] + GaF(NMe₂)₂ + 2 HF. In r²SCAN+rVV10 the vacancy can heal by 1.0 eV.", "r²SCAN+rVV10": 5.44, "HSE06-D3(BJ)": 4.78, "rev-vdW-DF2": 4.31, "RPBE": 3.04, "ωB97M-V": 5.11}, {"member": "OCH₃", "note": "[surface] + 2 CH₃OH → [vacancy] + GaF(OCH₃)₂ + 2 HF. In r²SCAN+rVV10 the vacancy can heal by 1.0 eV.", "r²SCAN+rVV10": 5.14, "HSE06-D3(BJ)": 4.56, "rev-vdW-DF2": 4.04, "RPBE": 2.63, "ωB97M-V": 4.86}, {"member": "acac", "note": "[surface] + 2 Hacac → [vacancy] + GaF(acac)₂ + 2 HF. In r²SCAN+rVV10 the vacancy can heal by 1.0 eV.", "r²SCAN+rVV10": 3.54, "HSE06-D3(BJ)": 3.05, "rev-vdW-DF2": 2.79, "RPBE": 1.61, "ωB97M-V": 3.21}, {"member": "hfac", "note": "[surface] + 2 Hhfac → [vacancy] + GaF(hfac)₂ + 2 HF. In r²SCAN+rVV10 the vacancy can heal by 1.0 eV.", "r²SCAN+rVV10": 3.59, "HSE06-D3(BJ)": 3.12, "rev-vdW-DF2": 2.84, "RPBE": 1.68, "ωB97M-V": 3.32}], "agreement": {"margin": 0.03, "all methods but RPBE": {"on_each_member's_sign": {"agree": 10, "disagree": 0}, "on_each_pair's_order": {"agree": 41, "disagree": 1, "too_close_to_tell": 3}}, "all methods": {"on_each_member's_sign": {"agree": 10, "disagree": 0}, "on_each_pair's_order": {"agree": 40, "disagree": 3, "too_close_to_tell": 2}}, "HSE06-D3(BJ) against r²SCAN+rVV10": {"on_each_member's_sign": {"agree": 10, "disagree": 0}, "on_each_pair's_order": {"agree": 42, "disagree": 1, "too_close_to_tell": 2}, "mean_difference": -0.622, "mean_absolute_difference_as_percent_of_the_mean_size": 13.5, "mean_absolute_difference_in_changes_between_members_as_percent_of_their_mean_size": 10.4}, "rev-vdW-DF2 against r²SCAN+rVV10": {"on_each_member's_sign": {"agree": 10, "disagree": 0}, "on_each_pair's_order": {"agree": 42, "disagree": 1, "too_close_to_tell": 2}, "mean_difference": -1.0, "mean_absolute_difference_as_percent_of_the_mean_size": 21.7, "mean_absolute_difference_in_changes_between_members_as_percent_of_their_mean_size": 15.2}, "ωB97M-V against r²SCAN+rVV10": {"on_each_member's_sign": {"agree": 10, "disagree": 0}, "on_each_pair's_order": {"agree": 44, "disagree": 0, "too_close_to_tell": 1}, "mean_difference": -0.31, "mean_absolute_difference_as_percent_of_the_mean_size": 6.7, "mean_absolute_difference_in_changes_between_members_as_percent_of_their_mean_size": 5.8}, "RPBE against r²SCAN+rVV10": {"on_each_member's_sign": {"agree": 10, "disagree": 0}, "on_each_pair's_order": {"agree": 41, "disagree": 3, "too_close_to_tell": 1}, "mean_difference": -2.37, "mean_absolute_difference_as_percent_of_the_mean_size": 51.3, "mean_absolute_difference_in_changes_between_members_as_percent_of_their_mean_size": 27.0}}}, {"quantity": "the energy of the whole removal from the bulk crystal, in eV", "methods_and_checks": ["A model of a step in thermal atomic layer etching. Materials and reagents are varied systematically, so this pair needn't be a known or workable etch. Each value is the energy of its equation's right side less the left, so a large positive one is a very unfavourable step. What isn't in square brackets is a gas. Each gas is the one written molecule, though some would condense or form dimers, as those of Al and Ga do strongly. Plane-wave PAW DFT, with no zero-point terms. Learned potentials proposed the structures, r²SCAN+rVV10 converged them, and any other method is a single point on those. RPBE has no dispersion term, so can put a state that dispersion binds, as it does a large adsorbed molecule, far too high. This sort missed our check against the temperatures at which chlorosilanes and TiCl₄ begin to etch fluoride powders, which tests only an order. Over 17 cases, the energy of an atom's whole removal from one flat face in r²SCAN+rVV10 put 28 of 38 like pairs (74%) in the measured order, where the mark was 75% and chance gives 50%. Those cases rest on seven slabs, and no other ligand or sort of surface was tested. With two or more ligands on the atom, one search alone can miss a far lower form. "], "members": [{"member": "Br", "note": "[Ga's share of the crystal] + 2 HBr → GaFBr₂ + 2 HF.", "r²SCAN+rVV10": 1.84, "HSE06-D3(BJ)": 1.3, "rev-vdW-DF2": 1.16, "RPBE": 0.09}, {"member": "CH₃", "note": "[Ga's share of the crystal] + 2 CH₄ → GaF(CH₃)₂ + 2 HF.", "r²SCAN+rVV10": 4.55, "HSE06-D3(BJ)": 3.95, "rev-vdW-DF2": 3.69, "RPBE": 2.65, "ωB97M-V": 4.24}, {"member": "Cl", "note": "[Ga's share of the crystal] + 2 HCl → GaFCl₂ + 2 HF.", "r²SCAN+rVV10": 2.13, "HSE06-D3(BJ)": 1.61, "rev-vdW-DF2": 1.45, "RPBE": 0.38, "ωB97M-V": 1.93}, {"member": "C₂H₅", "note": "[Ga's share of the crystal] + 2 C₂H₆ → GaF(C₂H₅)₂ + 2 HF.", "r²SCAN+rVV10": 4.68, "HSE06-D3(BJ)": 4.08, "rev-vdW-DF2": 3.8, "RPBE": 2.83, "ωB97M-V": 4.38}, {"member": "HCOO", "note": "[Ga's share of the crystal] + 2 HCOOH → GaF(HCOO)₂ + 2 HF.", "r²SCAN+rVV10": 2.31, "HSE06-D3(BJ)": 2.0, "rev-vdW-DF2": 1.75, "RPBE": 0.92, "ωB97M-V": 2.19}, {"member": "Me₂amd", "note": "[Ga's share of the crystal] + 2 H(Me₂amd) → GaF(Me₂amd)₂ + 2 HF.", "r²SCAN+rVV10": 2.45, "HSE06-D3(BJ)": 1.98, "rev-vdW-DF2": 1.81, "ωB97M-V": 2.3}, {"member": "NMe₂", "note": "[Ga's share of the crystal] + 2 HNMe₂ → GaF(NMe₂)₂ + 2 HF.", "r²SCAN+rVV10": 3.7, "HSE06-D3(BJ)": 3.2, "rev-vdW-DF2": 2.9, "RPBE": 2.12, "ωB97M-V": 3.47}, {"member": "OCH₃", "note": "[Ga's share of the crystal] + 2 CH₃OH → GaF(OCH₃)₂ + 2 HF.", "r²SCAN+rVV10": 3.4, "HSE06-D3(BJ)": 2.99, "rev-vdW-DF2": 2.63, "RPBE": 1.71, "ωB97M-V": 3.22}, {"member": "acac", "note": "[Ga's share of the crystal] + 2 Hacac → GaF(acac)₂ + 2 HF.", "r²SCAN+rVV10": 1.8, "HSE06-D3(BJ)": 1.47, "rev-vdW-DF2": 1.38, "RPBE": 0.69, "ωB97M-V": 1.57}, {"member": "hfac", "note": "[Ga's share of the crystal] + 2 Hhfac → GaF(hfac)₂ + 2 HF.", "r²SCAN+rVV10": 1.85, "HSE06-D3(BJ)": 1.54, "rev-vdW-DF2": 1.43, "RPBE": 0.76, "ωB97M-V": 1.68}]}]}